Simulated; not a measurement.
{"formula": "BaNdFe2O5", "space_group": "P4/mmm", "property": "magnetic ground state among collinear orders", "method": {"name": "r²SCAN+U (U = 2.5 eV on Fe)", "program": "our DFT code", "known_error": "On oxides and halides with a U in our tests, it told rightly whether a magnet has a net moment or is an antiferromagnet in 158 of 184, missed measured ordered moments by 0.3 μB on average, and gave an order to 10 of 11 that really have none. Its competing phases and elements may have used one too. Put on one zero, their energies agreed within 0.13 meV per atom in nine of ten, but about one magnetic run in fifty ended in another state."}, "notes": ["The moments are spins alone, and a site's is that within a sphere whose radius is about 0.4 of its atom's shortest bond.", "A real form can lie above another if it is made at high pressure or temperature. DFT can also misrank two forms, as r²SCAN puts rutile above anatase, and hcp Co above bcc.", "Nd is calculated as trivalent, with its 4f electrons held in the core, so their moment and levels are left out. Its PAW file is pslibrary's, regenerated with an added f projector that was set by agreement with VASP.", "In our tests on oxides, the gap in r²SCAN with a U missed measured ones by 0.5 eV on average, and was about as often too wide as too narrow."], "caution": "Some of these results are doubtful; see the notes after them.", "values": {"magnetic_order_without_4f_moments": "antiferromagnetic", "kind_of_order_is_decided_in_this_method": true, "net_moment_without_4f_moments_μB_per_formula_unit": 0.0, "site_moments_without_4f_moments_μB": {"Fe": [3.7, -3.7]}, "list_of_orders": [{"order": "the ground state's order (spins opposed in none of the Fe–Fe pairs at 3.63 Å, all at 3.99 Å and all at 4.01 Å)", "energy_meV_per_magnetic_atom": -112}, {"order": "spins opposed in none of the Fe–Fe pairs at 3.63 Å, all at 3.99 Å and none at 4.01 Å", "energy_meV_per_magnetic_atom": -112}, {"order": "spins opposed in all of the Fe–Fe pairs at 3.63 Å, all at 3.99 Å and none at 4.01 Å", "energy_meV_per_magnetic_atom": -85}, {"order": "spins opposed in none of the Fe–Fe pairs at 3.63 Å, half at 3.99 Å and none at 4.01 Å", "energy_meV_per_magnetic_atom": -68}, {"order": "parallel spins", "energy_meV_per_magnetic_atom": 0}]}, "structure": {"cell": {"a": 3.974, "c": 7.585}, "sites": [["Ba", "1a", 0, 0, 0], ["Nd", "1b", 0, 0, 0.5], ["Fe", "2h", 0.5, 0.5, 0.2646], ["O", "1c", 0.5, 0.5, 0], ["O", "4i", 0, 0.5, 0.3014]], "relaxed_in": "r²SCAN+U (U = 2.5 eV on Fe)", "starting_structure": "a measured one from the Crystallography Open Database"}, "ground_state": {"method": "r²SCAN+U", "program": "our DFT code", "energy_above_hull_meV_per_atom": 18}, "notes_on_the_results": {"notes": ["By their coarse meshes of k-points, the list's energies can be several meV off.", "Another structure of this formula, one from the Materials Project in space group Pmma, lies 7 meV per atom below the crystal.", "The lowest calculated mixture of competing phases rests on the fitted energy of Fe, with which that metal's compounds are usually off by 0.1 eV for each of its atoms, and seldom by over 0.3. Alloys and other metal-rich compounds of Fe are left out in r²SCAN+U, and one of them might lower the mixture.", "Spins are parallel out to 3.57 Å, and opposed in all of the Fe–Fe pairs at 3.97 Å and in all at 4.01 Å. The spins form (111) layers 1.2 to 1.4 Å apart, two up and two down. The pairs that O bridges at over 140° are Fe–O–Fe at 3.97 Å (164°) and 4.01 Å (180°), all opposed.", "This is the lowest state found from 13 collinear starts. The list's distances and energies, per Fe, are from rougher runs with fewer k-points, on the structure relaxed from parallel spins. With the two compared states relaxed and with the full k-points, this state lies 120 meV per Fe below parallel spins. The list leaves out further states, from −58 up. In the list, the states at −68 and 0 are metals."]}}